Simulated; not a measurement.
{"formula": "Li2AgCuF6", "space_group": "P2_1/c", "property": "relaxed structure and formation energy", "method": {"name": "r²SCAN+U (U = 3 eV on Cu)", "program": "dft", "known_error": "On oxides, oxysalts and halides of mono- and divalent Cu in our tests, each left out of the fit of its elements' energies, it missed measured formation enthalpies by 0.02 eV per atom on average. Its competing phases and elements may have used any of our builds. Put on one zero, their energies agreed within 0.13 meV per atom in nine of ten, but about one magnetic run in fifty ended in another state."}, "notes": ["The hull is built from a list of measured and predicted phases of these elements, in the same method. Most of those were relaxed by a learned potential and then loosely by DFT, which in a few left the potential's cell as it was.", "The energies of the metals with a U, and of O₂, F₂ and Cl₂, each have a shift that is fitted to measured formation enthalpies.", "A label such as F1 counts that element's sites, in the structure's order.", "The formation energy is relative to bcc Li, fcc Ag, Cu's fitted energy and F₂'s fitted energy.", "Our list of phases has no other structure of this formula, so none was compared.", "Its gap is called direct or indirect in the zone of the magnetic cell, which is twice as large as the crystal's primitive cell and folds its bands.", "r²SCAN+U can choose the wrong magnetic order, or give one to a crystal that really has none.", "Where Cu is beyond divalent, the gap and the moments can be false: r²SCAN with a U gave both to LaCuO₃, whose films are paramagnetic metals (Wang et al., arXiv:2504.07369, 2025)."], "caution": "Some of these results are doubtful; see the notes after them.", "structure": {"cell": {"a": 5.182, "b": 5.412, "c": 9.228, "beta": 120.54}, "sites": [["Li", "4e", 0.2315, 0.0319, 0.7155], ["Ag", "2a", 0, 0, 0], ["Cu", "2d", 0.5, 0, 0.5], ["F", "4e", 0.1894, 0.6691, 0.372], ["F", "4e", 0.1445, 0.1546, 0.4692], ["F", "4e", 0.4587, 0.1509, 0.3018]], "relaxed_in": "r²SCAN+U (U = 3 eV on Cu)", "before_relaxation": {"source": "a calculated one from the Alexandria database", "space_group": "P2_1/c", "cell": {"a": 5.274, "b": 5.526, "c": 9.386, "beta": 118.74}, "sites": [["Li", "4e", 0.2185, 0.0422, 0.7132], ["Ag", "2a", 0, 0, 0], ["Cu", "2d", 0.5, 0, 0.5], ["F", "4e", 0.1579, 0.6777, 0.3571], ["F", "4e", 0.1667, 0.1579, 0.4816], ["F", "4e", 0.476, 0.1588, 0.3133]]}}, "values": {"formation_energy_eV_per_atom": -2.205, "energy_above_hull_meV_per_atom": 34, "band_gap_eV": 1.22, "gap_is_direct": false, "least_direct_gap_eV": 1.35, "density_g_per_cm3": 4.46, "volume_Å3_per_atom": 11.15, "magnetic_order": "antiferromagnetic", "kind_of_order_is_decided_in_this_method": true, "net_moment_μB_per_formula_unit": 0.0, "dimensions_of_bonding": 3, "is_polar": false, "nearest_neighbours_Å": {"Cu–F": 1.91, "Li–F": 1.91, "Ag–F": 2.09}, "neighbours": {"Li": "6 F (5 at 1.91 to 2.18 and 1 at 2.50 Å) [LiF₆ octahedron, uneven bonds, angles 72 to 117°]", "Ag": "6 F (4 at 2.09 and 2 at 2.71 Å) [2 more F at 3.09 Å]", "Cu": "6 F (4 at 1.91 and 2 at 2.29 Å) [CuF₆ octahedron, uneven bonds, angles 82 to 98°]", "F1": "2 Li at 1.91 and 2.50 Å, 1 Ag at 2.09 Å and 1 Cu at 2.29 Å", "F2": "1 Cu at 1.91 Å, 2 Li at 2.08 and 2.18 Å and 1 Ag at 2.09 Å", "F3": "1 Cu at 1.91 Å, 2 Li at 1.96 and 2.00 Å and 1 Ag at 2.71 Å"}, "shortest_distances_of_other_pairs_Å": {"Li–Cu": 2.95, "Li–Ag": 3.06, "Li–Li": 3.46, "Ag–Cu": 3.75}, "lowest_mixture_of_other_formulas": [{"formula": "LiF", "space_group": "Fm-3m", "share_of_atoms": 0.4, "formation_energy_eV_per_atom": -3.182, "structure_is_from": "the Materials Project"}, {"formula": "AgF2", "space_group": "Pbca", "share_of_atoms": 0.3, "formation_energy_eV_per_atom": -1.342, "structure_is_from": "the Materials Project"}, {"formula": "CuF2", "space_group": "P2_1/c", "share_of_atoms": 0.3, "formation_energy_eV_per_atom": -1.878, "structure_is_from": "the Materials Project"}], "energy_above_that_mixture_meV_per_atom": 34}, "notes_on_the_results": {"notes": ["DFT reaches this structure both by itself and after a learned potential has taken the relaxation's first steps. No distortion of lower symmetry was looked for, except any that an order of spins or orbitals brings, so the crystal may be unstable against one.", "Through its 6 F, Li shares a face with 1 Ag, edges with 1 Li and 2 Cu, and corners with 4 Li (Li–F–Li 123 to 138°), 3 Ag and 2 Cu. Through its 6 F, Ag shares faces with 2 Li, and corners with 6 Li and 6 Cu. Through its 6 F, Cu shares edges with 4 Li, and corners with 4 Li and 6 Ag.", "Occupations of the d shells' natural orbitals, out of 1 for each spin, with U = 3 eV on Cu: Cu, majority 1.00 × 3, 0.99, 0.98 and minority 1.00 × 3, 0.98, 0.22.", "The electrons with a U may settle in several states, and this is the lowest that a search found in this cell.", "The crystal has moments on Ag, which has no U, and in our tests on such compounds the gap in r²SCAN+U was typically a third of HSE06's."]}, "run_times": {"relaxation_and_ground_state": ["The learned potential PET-MAD, first guess at the structure, which DFT may not use (20 atoms): 16 s on 4 vCPUs (Intel Xeon).", "r²SCAN+U single point, 5 runs (20 atoms): from 16 s (90 k-points, light settings) to 37 s (40 k-points, spin-polarised) on 4 vCPUs (Intel Xeon), summing to 2.2 min.", "r²SCAN+U single point, 34 runs (spin-polarised): from 11 s (20 atoms, 96 k-points, light settings) to 2.1 min (40 atoms, 96 k-points) on 16 vCPUs (Intel Xeon), summing to 19 min.", "r²SCAN+U search for the lowest filling of the orbitals, 3 runs (spin-polarised, light settings): from 82 s (40 atoms, 9 k-points) to 3.6 min (20 atoms, 12 k-points) on 4 vCPUs (Intel Xeon), summing to 6.8 min.", "r²SCAN+U relaxation, 5 runs (spin-polarised): from 25 s (20 atoms, 40 k-points, 6 steps) to 50 s (40 atoms, 3×3×3 k-mesh, 7 steps) on 16 vCPUs, summing to 3.3 min.", "r²SCAN+U single point with band energies, 2 runs (40 atoms, 96 k-points, spin-polarised): 2.8 min (bands at 18 k-points) and 3.6 min (bands at 44 k-points) on 16 vCPUs (Intel Xeon).", "Together these used 8.2 vCPU-hours."]}}